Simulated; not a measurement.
{"formula": "Pb2V2O5(SeO3)2", "space_group": "P-1", "property": "an insulator's optical gap, which is its quasiparticle gap less the exciton's binding", "method": {"name": "G₀W₀ with the Bethe–Salpeter equation, starting from the crystal as relaxed in r²SCAN", "program": "dft", "as_run": ["Optical gap by G₀W₀ and the Bethe–Salpeter equation, in the DFT code, from r²SCAN's states on its structure from r²SCAN. Spin–orbit coupling, phonons and the ions' screening are left out."], "by_quantity": ["optical gap: G₀W₀ and the Bethe–Salpeter equation, for the lowest exciton, which may be dark or indirect"], "in_general": "The lowest singlet exciton's binding energy is taken off G₀W₀'s gap from r²SCAN. Spin–orbit coupling, phonons and the ions' screening are left out. The result missed 45 measured optical gaps above 3 eV by 0.4 eV on average, against HSE06's 0.8. It averaged 0.3 eV too low above 5 eV. Those tests extrapolated the basis, where this calculation takes the DFT code's correction for it, and their errors needn't hold where compact d or f levels form a band edge. The DFT code calculates the quasiparticle levels and solves the equation. Our own scripts extrapolate both in k-points, apply the DFT code's correction for the incomplete basis, subtract the binding from the gap, and use the Wannier–Mott formula for an exciton that is too wide.", "caveats": ["No parameter was fitted to measurement, but r²SCAN is G₀W₀'s usual start here because it came nearest to measured gaps in tests, which may have included this crystal."]}, "notes": ["Optical gap by G₀W₀ and the Bethe–Salpeter equation, in the DFT code, from r²SCAN's states on its structure from r²SCAN. Spin–orbit coupling, phonons and the ions' screening are left out."], "caution": "Some of these results are doubtful; see the notes after them.", "values": {"optical_gap_by_G₀W₀_and_the_Bethe–Salpeter_equation_in_eV": 3.12, "energy_of_the_lowest_direct_exciton_by_G₀W₀_and_the_Bethe–Salpeter_equation_in_eV": 3.14, "excess_of_the_least_direct_gap_over_the_band_gap_by_G₀W₀_before_the_exciton_in_eV": 0.03, "binding_energy_of_the_exciton_that_the_optical_gap_counts_in_eV": 0.92, "band_gap_by_G₀W₀_before_the_exciton_in_eV": 4.04, "is_found_to_have_a_dark_or_weak_lowest_exciton_with_no_bright_line_within_0.4_eV_(counted_as_no_if_its_brightness_isn't_calculated)": false}, "structure": {"cell": {"a": 6.864, "b": 7.191, "c": 9.865, "alpha": 96.62, "beta": 93.55, "gamma": 95.54}, "sites": [["Pb", "2i", 0.1308, 0.4494, 0.2516], ["Pb", "2i", 0.1761, 0.1435, 0.8937], ["V", "2i", 0.333, 0.9433, 0.2474], ["V", "2i", 0.3403, 0.8387, 0.5507], ["Se", "2i", 0.3347, 0.661, 0.9525], ["Se", "2i", 0.3407, 0.4032, 0.5993], ["O", "2i", 0.119, 0.75, 0.9224], ["O", "2i", 0.1204, 0.7327, 0.532], ["O", "2i", 0.1345, 0.7827, 0.2253], ["O", "2i", 0.23, 0.3945, 0.7458], ["O", "2i", 0.2575, 0.1216, 0.1764], ["O", "2i", 0.2659, 0.471, 0.0364], ["O", "2i", 0.3328, 0.0226, 0.4328], ["O", "2i", 0.3666, 0.9745, 0.7078], ["O", "2i", 0.4472, 0.7008, 0.3709], ["O", "2i", 0.4512, 0.819, 0.0893], ["O", "2i", 0.4609, 0.6306, 0.6261]], "relaxed_in": "r²SCAN", "starting_structure": "a measured one from the Crystallography Open Database"}, "notes_on_the_results": {"notes": ["Band gap by G₀W₀: 4.04 eV, indirect, from a point near k = (0.32, 0.12, −0.44) to the zone-boundary point k = (0.5, −0.5, 0.5). The least direct gap is 4.06 eV, at a point near k = (0.45, 0.34, −0.57). Other k-points, in another valley or along a flat band, lie so near an edge in energy that whether the gap is direct is too close to tell. Taken at face value, the valence band is 0.03 eV lower at a point near k = (0.4, −0.5, 0.25) than at a point near k = (0.32, 0.12, −0.44), and the conduction band is 0.01 eV higher at the zone-boundary point k = (0, 0.5, −0.5) than at the zone-boundary point k = (0.5, −0.5, 0.5). Here k is in the reciprocal axes of the conventional cell.", "On r²SCAN's bands, all moved by one shift, the equation binds the lowest singlet exciton by 0.89 eV below the least direct gap, with an electronic permittivity of 4.45 in the random-phase approximation, after numerical corrections to the 0.84 and 0.84 eV that meshes of 18 and 32 k-points give. On G₀W₀'s own levels, by a run on a coarse mesh, that becomes 0.92 eV.", "The lowest singlet is dark, with an oscillator strength under 0.0001 per nm³. It sets the optical gap all the same, since it can still absorb a little, by itself or with a phonon. The first bright line lies about 127 meV above it.", "Optical gap: 3.12 eV, with a numerical error of about 0.25 eV. That error's share from the basis isn't measured for this crystal, but is taken as 40% of G₀W₀'s correction for it, and at least 0.25 eV. The binding energy is taken off the band gap, which lies a little under the least direct one.", "The compact d levels of V converge very slowly with the basis in GW, so where they form a band edge, the gap rests on the DFT code's correction for that basis, and may be off by a few tenths of an eV. But its accuracy isn't established for V, where the error may be larger. Spin–orbit coupling changes r²SCAN's gap by under 0.02 eV, which isn't included."], "on_the_method": {"caveats": ["The compact d levels of V converge very slowly with the basis in GW, so where they form a band edge, the gap rests on the DFT code's correction for that basis, and may be off by a few tenths of an eV. But its accuracy isn't established for V, where the error may be larger."], "uncertainty_of_the_calculation": {"optical gap": "0.25 eV"}}}, "run_times": {"this_calculation": ["G₀W₀@r²SCAN quasiparticle energies with their ground state (34 atoms, 6 k-points, 1,242 bands, 100 eV screening cutoff): 31 s on 16 vCPUs (AMD EPYC).", "G₀W₀@r²SCAN quasiparticle energies with their ground state (34 atoms, 16 k-points, 1,242 bands, 100 eV screening cutoff): 64 s on 60 vCPUs (AMD EPYC).", "G₀W₀@r²SCAN quasiparticle energies without the basis correction, with their ground state (34 atoms, 16 k-points, 1,242 bands, 100 eV screening cutoff): 90 s on 16 vCPUs (Intel Xeon).", "G₀W₀@r²SCAN quasiparticle energies with the basis correction, with their ground state (34 atoms, 16 k-points, 809 bands, 100 eV screening cutoff): 85 s on 16 vCPUs (Intel Xeon).", "r²SCAN single point with band energies, 5 runs (34 atoms): from 9 s (24 k-points, bands at 5 k-points) to 53 s (96 k-points, bands at 16 k-points) on 16 vCPUs (AMD EPYC), summing to 2.2 min.", "r²SCAN DFPT permittivity and Born charges with their ground state (34 atoms, 60 k-points, 96-point k-mesh for the field's response in a reduced basis): 10 min on 16 vCPUs (AMD EPYC).", "BSE@r²SCAN singlet and triplet excitons with their ground state and RPA screening, 5 runs (34 atoms): from 1.7 min (12 k-points, 29 valence and 12 conduction bands, 386 empty bands in the screening, 50 eV screening cutoff) to 15 min (12 k-points, 47 valence and 40 conduction bands, 1,258 empty bands in the screening, 110 eV screening cutoff) on 16 vCPUs (AMD EPYC), summing to 42 min.", "BSE@G₀W₀@r²SCAN singlet exciton with its quasiparticle energies and ground state (34 atoms, 18 k-points, 29 valence and 12 conduction bands, 1,090 empty bands in the screening, 100 eV screening cutoff): 35 min on 16 vCPUs (AMD EPYC).", "r²SCAN+SOC single point with band energies (34 atoms, 24 k-points, with a search for the band edges over many further k-points): 1.7 min on 16 vCPUs (Intel Xeon).", "Together these used 26 vCPU-hours."]}}